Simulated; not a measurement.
{"formula": "La2MoCrC3", "space_group": "Cm", "property": "magnetic ground state among collinear orders", "method": {"name": "r²SCAN", "program": "dft", "known_error": "On metals of V to Ni other than oxides and halides in our tests, it told rightly whether a magnet has a net moment or is an antiferromagnet in 82 of 96, made strong magnets' net moments 14% too large on average, and gave moments to 13 of 22 that have no magnetic order. Its competing phases and elements may have used any of our builds. Put on one zero, their energies agreed within 0.13 meV per atom in nine of ten, but about one magnetic run in fifty ended in another state."}, "notes": ["The moments are spins alone, and a site's is that within a sphere whose radius is about 0.4 of its atom's shortest bond.", "A label such as C1 counts that element's sites, in the structure's order.", "r²SCAN puts the magnetic metals Cr, Fe and Co too low in energy beside many of their compounds, so one that has been made can seem unstable, most of all where that element is among its competing phases.", "Plain r²SCAN's moments in the antiferromagnetic metals that we tested were about right where the measured ones are large, but 1 to 2 μB too high where those are about 2 μB or less. Plain r²SCAN also gives moments, small or large, to many metals that have no magnetic order."], "caution": "Some of these results are doubtful; see the notes after them.", "values": {"magnetic_order": "antiferromagnetic", "kind_of_order_is_decided_in_this_method": true, "net_moment_μB_per_formula_unit": 0.0, "site_moments_μB": {"Mo": [0.04, -0.04], "Cr": [1.39, -1.39], "C1": [0.1, -0.1], "C2": [0.11, -0.11], "C3": [0.03, -0.03]}, "list_of_orders": [{"order": "the ground state's order (spins opposed in none of the Cr–Cr pairs at 3.50 Å, none at 5.98 Å and all at 6.32 Å)", "energy_meV_per_magnetic_atom": -35}, {"order": "spins opposed in none of the Cr–Cr pairs at 3.50 Å, half at 5.98 Å and half at 6.32 Å", "energy_meV_per_magnetic_atom": -34}, {"order": "spins opposed in none of the Cr–Cr pairs at 3.50 Å, all at 5.98 Å and none at 6.32 Å", "energy_meV_per_magnetic_atom": -32}, {"order": "spins opposed in none of the Cr–Cr pairs at 3.50 Å, all at 5.98 Å and all at 6.32 Å", "energy_meV_per_magnetic_atom": -12.4}, {"order": "parallel spins", "energy_meV_per_magnetic_atom": 0}, {"order": "spins opposed in all of the Cr–Cr pairs at 3.50 Å, all at 5.98 Å and half at 6.32 Å (1.1 μB on Cr)", "energy_meV_per_magnetic_atom": 17.6}]}, "structure": {"cell": {"a": 12.197, "b": 3.49, "c": 5.971, "beta": 118.66}, "sites": [["La", "2a", 0, 0, 0], ["La", "2a", 0.2003, 0, 0.6163], ["Mo", "2a", 0.434, 0, 0.4819], ["Cr", "2a", 0.7658, 0, 0.115], ["C", "2a", 0.3456, 0, 0.0878], ["C", "2a", 0.6046, 0, 0.8154], ["C", "2a", 0.8464, 0, 0.5087]], "relaxed_in": "r²SCAN", "starting_structure": "a calculated one from the Open Quantum Materials Database"}, "ground_state": {"method": "r²SCAN", "program": "dft", "energy_above_hull_meV_per_atom": 60}, "notes_on_the_results": {"notes": ["By their coarse meshes of k-points, the list's energies can be several meV off.", "Spins are parallel out to 5.97 Å, and opposed in all of the Cr–Cr pairs at 6.34 Å and in all at 6.40 Å. The spins form alternating (100) layers, 5.4 Å apart.", "This is the lowest state found from 13 collinear starts. The list's distances and energies, per Cr, are from rougher runs with fewer k-points, on the structure relaxed from parallel spins. With the two compared states relaxed and with the full k-points, this state lies 43 meV per Cr below parallel spins. The list leaves out further states, from +8.4 up."]}}